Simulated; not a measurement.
{"formula": "MoPt", "space_group": "Pmma", "property": "electron–phonon coupling and superconductivity", "method": {"name": "Harmonic phonons and their coupling to the electrons by linear response in r²SCAN, without spin–orbit coupling, and then the isotropic Eliashberg equations, with an assumed μ* of 0.13, the conventional value (arXiv:cond-mat/9604124), which we take at the phonons' root mean square energy", "program": "dft", "known_error": "In our tests on 39 superconductors it gave 0.3 to 5.5 times the measured transition temperature, and typically 1.3 times, on 20 its λ was typically 1.5 times the value inferred from experiment, and a few metals that hardly superconduct, or don't, got transitions of up to 12 K."}, "notes": ["The mesh of phonons stands for a supercell 13 Å wide. The electrons' smearing of 0.4 eV, with which the phonons were calculated, can hide a weak charge-density wave. For the sums over the Fermi surface, the phonons and their coupling were interpolated onto a much denser mesh.", "Spin–orbit coupling is left out, which may matter with Pt.", "A transition temperature of zero means that none was found down to 0.1 K.", "Our own script gets the gap at 0 K, which is Δ and not 2Δ, from the isotropic transition by Mitrović's fit, the coherence length from that gap, and the penetration depth from λ and the plasma energy, as means over directions for a crystal without defects."], "caution": "Some of these results are doubtful; see the notes after them.", "structure": {"cell": {"a": 4.476, "b": 2.729, "c": 4.952}, "sites": [["Mo", "2e", 0.25, 0, 0.1623], ["Pt", "2f", 0.25, 0.5, 0.6632]], "relaxed_in": "r²SCAN", "starting_structure": "a calculated one from the Materials Project"}, "values": {"electron_phonon_coupling_lambda": 0.39, "lambda_by_the_element_that_moves": {"Mo": 0.2, "Pt": 0.2}, "three_lowest_branches_share_of_lambda_percent": 26, "most_strongly_coupled_share_of_the_zone_that_gives_half_of_lambda_percent": 41, "superconducting_temperature_K": 0.33, "superconducting_temperature_at_other_mu_star_K": {"0.10": 0.8, "0.16": 0}, "superconducting_temperature_anisotropic_K": 0.47, "superconducting_temperature_by_mcmillans_formula_K": 0.37, "superconducting_temperature_by_allen_and_dynes_formula_K": 0.37, "superconducting_gap_meV": 0.05, "london_penetration_depth_nm": 44, "coherence_length_nm": 1500, "sommerfeld_coefficient_with_phonon_enhancement_mJ_per_K2_per_mol_of_formula_units": 4.4, "states_of_both_spins_at_fermi_level_per_eV_per_atom": 0.67, "plasma_energy_eV": 5.2, "root_mean_square_fermi_speed_1e6_m_per_s": 0.49, "coupling_weighted_logarithmic_mean_phonon_energy_meV": 19, "coupling_weighted_root_mean_square_phonon_energy_meV": 21, "lambda_times_mean_square_phonon_energy_meV2": 180, "phonon_energy_below_which_half_of_lambda_lies_meV": 20, "highest_phonon_energy_meV": 31}, "ground_state": {"method": "r²SCAN", "program": "dft", "energy_above_hull_meV_per_atom": 0, "magnetic_order": "none"}, "notes_on_the_results": {"notes": ["The anisotropic transition temperature is from equations that let the gap vary over the Fermi surface, and follow the density of states away from the Fermi level. At a quarter of that temperature, the middle 90% of the states at the Fermi level have gaps of 0.041 to 0.100 meV, a spread of 93% of their mean. With a transition under 1 K, that spread is unsure, and isn't among the values.", "With an eighth of the points on the mesh for the Fermi surface, λ comes out within 1%, and the transition within 0.1 K. The full mesh's density of states is within 3% of the converged one. The phonons' own mesh wasn't refined. The phonons were calculated directly at none of the wavevectors that would double the primitive cell, so an instability there could be missed."]}, "run_times": {"this_property": ["r²SCAN single point (4 atoms, 144 k-points): 4 s on 4 vCPUs (AMD EPYC).", "r²SCAN relaxation (4 atoms, 600 k-points, 4 steps): 23 s on 4 vCPUs (Intel Xeon).", "r²SCAN relaxation (4 atoms, 3,520 k-points, 5 steps): 36 s on 16 vCPUs (Intel Xeon).", "r²SCAN DFPT electron–phonon coupling with its ground state, Boltzmann resistivity and Eliashberg equations (4 atoms, 360 k-points, 45-point q-mesh, 9,720-point fine k- and q-mesh): 8.9 min on 60 vCPUs (AMD EPYC).", "Together these used 9.1 vCPU-hours."]}}